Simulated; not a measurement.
{"formula": "SbSBr", "space_group": "Pnma", "property": "relaxed structure and ground state", "method": {"name": "r²SCAN0", "program": "dft", "in_general": "The crystal is relaxed with density functional theory in a plane-wave PAW code, using r²SCAN0, a hybrid of r²SCAN with a quarter of exact exchange, with spin. DFT starts from a learned potential's guess (PET-MAD or PET-OMat) where that lies near the starting structure, and from the starting structure too where the guess goes far. A few collinear magnetic orders are tried wherever a moment survives, and the relaxation keeps the starting symmetry unless such an order lowers it. All this is at 0 K, for perfectly ordered crystals, without zero-point energy, spin–orbit coupling, a Hubbard U or long-range dispersion forces. Here r²SCAN relaxes each crystal first and searches its magnetic orders. r²SCAN0 then relaxes it again on a coarser k-mesh, and its energy is corrected to the usual mesh by the change that r²SCAN shows between the two. In HSE06, where we tested it, that leaves an error of about 2 meV per atom in an insulator, and up to 20 in a metal. Where both functionals give a crystal no moments and a gap of over 0.15 eV, and r²SCAN shows that the coarser mesh displaces its structure, that is corrected in the same way.", "caveats": ["Here k is in the reciprocal axes of the conventional cell. r²SCAN0 is meant for wide gaps. In our tests, those that it put under 5 eV were 0.8 eV too wide on average."]}, "structure": {"cell": {"a": 8.498, "b": 3.956, "c": 10.031}, "sites": [["Sb", "4c", 0.1106, 0.25, 0.1318], ["S", "4c", 0.3422, 0.25, 0.4587], ["Br", "4c", 0.0187, 0.25, 0.6862]], "relaxed_in": "r²SCAN0", "starting_structure": "a measured one from the Crystallography Open Database", "before_relaxation": {"space_group": "Pnma", "cell": {"a": 8.178, "b": 3.934, "c": 9.7}, "sites": [["Sb", "4c", 0.1231, 0.25, 0.1321], ["S", "4c", 0.337, 0.25, 0.4518], ["Br", "4c", 0.0132, 0.25, 0.6768]]}}, "values": {"volume_Å3_per_atom": 28.1, "density_g_per_cm3": 4.6, "formation_energy_eV_per_atom": -0.5, "band_gap_eV": 3.35, "least_direct_gap_eV": 3.44, "magnetic_order": "none"}, "measured": ["Measured at an unlisted temperature: a = 8.178 Å, b = 3.934 Å and c = 9.700 Å (Inushima, Journal of Physics and Chemistry of Solids 60, 587, 1999; COD 1521208). The relaxed volume is 8.1% larger. In the measured cell, the relaxed fractional coordinates put every atom within 0.11 Å of its measured place."], "notes_on_the_results": {"notes": ["Relaxed SbSBr: space group Pnma, 12 atoms in the primitive cell, 28.10 Å³ per atom, 4.60 g/cm³", "Neighbours: Sb has 3 S (1 at 2.45 and 2 at 2.66 Å) and 2 Br at 2.91 Å. S has 3 Sb (1 at 2.45 and 2 at 2.66 Å). Br has 2 Sb at 2.91 Å (86° apart). The shortest Sb–Sb distance is 3.80 Å.", "The strongest bonds, judged by their lengths, form chains, and the shortest contact between those is S–Br at 3.57 Å.", "Formation energy: −0.500 eV per atom, from rhombohedral Sb (space group R-3m), orthorhombic S₈ (space group Fddd) and solid Br₂ (space group Cmce).", "Magnetism: no moments.", "r²SCAN had relaxed the crystal to 28.33 Å³ per atom.", "Band gap (r²SCAN0): 3.35 eV, indirect, from a point near k = (0, 0.24, 0) to a point near k = (0.25, 0, 0.33). The least direct gap is 3.44 eV, at a point near k = (0.17, 0, 0.33). On this structure r²SCAN's gap is 2.08 eV, and its least direct gap is 2.14 eV. Here k is in the reciprocal axes of the conventional cell. r²SCAN0 is meant for wide gaps. In our tests, those that it put under 5 eV were 0.8 eV too wide on average."]}, "run_times": {"this_calculation": ["r²SCAN single point, 3 runs (12 atoms): from 10 s (36 k-points, spin-polarised) to 29 s (120 k-points) on 4 vCPUs, summing to 54 s.", "r²SCAN relaxation (12 atoms, 36 k-points, 8 steps): 9 s on 4 vCPUs (AMD EPYC).", "r²SCAN relaxation (12 atoms, 120 k-points, 2 steps): 13 s on 16 vCPUs (AMD EPYC).", "r²SCAN0 relaxation (12 atoms, 20 k-points, 7 steps): 62 s on 16 vCPUs (Intel Xeon).", "r²SCAN single point with band energies (12 atoms, 36 k-points, bands at 69 k-points): 9 s on 16 vCPUs (Intel Xeon).", "r²SCAN single point with band energies, 2 runs (12 atoms, 36 k-points): 26 s (bands at 7 k-points) and 51 s (bands at 28 k-points) on 4 vCPUs (Intel Xeon).", "r²SCAN0 single point with band energies (12 atoms, 32 k-points, bands at 5 k-points): 37 s on 16 vCPUs (Intel Xeon).", "Together these used 42 vCPU-minutes."]}}